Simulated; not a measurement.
{"formula": "CaAu2Sn2", "space_group": "P4/nmm", "property": "plasma frequency and Fermi velocity", "method": {"name": "r²SCAN", "program": "The DFT code and BoltzTraP2 26.3.1", "known_error": "In our tests on 28 metals, its plasma frequencies missed the measured ones by 13% in the median and were mostly too high, most of all in the magnets Fe and FeSn, at 1.7 and 2.6 times the measured."}, "notes": ["BoltzTraP2 interpolated the bands from 1350 irreducible k-points. The sums over the Fermi surface are at 300 K, without spin–orbit coupling. The plasma frequency is Drude's, unscreened. All electrons are taken to have one mean free path λ, which isn't calculated. Correlations that make electrons heavier are left out."], "structure": {"origin_choice": 2, "cell": {"a": 4.587, "c": 11.525}, "sites": [["Ca", "2c", 0.25, 0.25, 0.2322], ["Au", "2a", 0.75, 0.25, 0], ["Au", "2c", 0.25, 0.25, 0.6404], ["Sn", "2b", 0.75, 0.25, 0.5], ["Sn", "2c", 0.25, 0.25, 0.8687]], "relaxed_in": "r²SCAN", "starting_structure": "a calculated one from the Open Quantum Materials Database"}, "values": {"plasma_frequency_eV": 5.29, "rms_fermi_velocity_1e5_m_per_s": 8.61, "resistivity_times_mean_free_path_1e-16_ohm_m2": 15.7, "lowest_plasma_frequency_eV": 5.1, "highest_plasma_frequency_eV": 5.38, "resistivity_times_mean_free_path_along_best_axis_1e-16_ohm_m2": 14.8, "resistivity_times_mean_free_path_along_worst_axis_1e-16_ohm_m2": 18.1}, "ground_state": {"method": "r²SCAN", "program": "dft", "energy_above_hull_meV_per_atom": 38, "magnetic_order": "none"}, "notes_on_the_results": {"notes": ["The plasma frequency is 5.38 eV in the ab plane and 5.10 along c, with a root mean square of 5.29. On their own k-mesh, these sums have 0.35 states per eV and atom at the Fermi level.", "The resistivity times λ is 14.8 × 10⁻¹⁶ Ω m² in the ab plane and 18.1 along c, with a harmonic mean of 15.7."]}, "run_times": {"this_property": ["r²SCAN single point with band energies (10 atoms, 196 k-points, bands at 40 k-points): 35 s on 4 vCPUs (Intel Xeon).", "r²SCAN single point with band energies, 9 runs (10 atoms, 196 k-points): from 10 s (bands at 92 k-points) to 63 s (bands at 320 k-points) on 16 vCPUs, summing to 4.1 min.", "BoltzTraP2, band interpolation and Boltzmann transport, 5 runs (10 atoms): from 8 s (5 bands, 40 irreducible k-points) to 17 s (6 bands, 1,350 irreducible k-points) on 4 vCPUs (AMD EPYC), summing to 56 s.", "Together these used 72 vCPU-minutes."]}}